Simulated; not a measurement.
{"formula": "Cs2Tl2Sb", "space_group": "C2/c", "property": "Mössbauer parameters", "of": {"nucleus": "121Sb"}, "method": {"name": "r²SCAN+rVV10", "program": "dft", "known_error": "These runs use the DFT code's usual PAW data, as the ground state did."}, "notes": ["The parameters are for atoms at rest. Velocities are for the γ ray of 37.13 keV. The coupling is eQVzz, for the ground level's tabulated quadrupole moment Q of −543 mb (Stone, IAEA, INDC(NDS)-0833, 2021).", "The hyperfine field rests on the calculated magnetic order, leaves out its orbital and dipolar parts, and isn't given as a value. At Sb in Pd₂MnSb it was 15% too large (Phys. Rev. C 13, OSTI 7362589).", "Spin–orbit coupling is left out, which can move the gradients at and beside Tl and Sb. In our tests it moved some heavy elements' by next to nothing, and Bi's in Bi₂Se₃ by over half.", "The gradients are those of the magnetic state, whose order, uneven filling of the orbitals or slight distortion can give a site a gradient or an asymmetry that the structure's symmetry forbids.", "Where the asymmetry is near 1, the signs and Vzz's axis say little.", "The remaining notes are on the crystal's structure and ground state.", "r²SCAN+rVV10 can give a metal moments that are too large, or that the real one lacks, and can choose the wrong order."], "caution": "The crystal's structure or ground state is in some doubt; see the notes after the results.", "structure": {"cell": {"a": 13.156, "b": 8.081, "c": 8.385, "beta": 109.52}, "sites": [["Cs", "8f", 0.1738, 0.0649, 0.1454], ["Tl", "8f", 0.0865, 0.3699, 0.4409], ["Sb", "4e", 0, 0.6953, 0.25]], "relaxed_in": "r²SCAN+rVV10", "starting_structure": "a calculated one from the Alexandria database"}, "values": {"sites": {"Sb": {"isomer_shift_mm_per_s": -0.41, "quadrupole_coupling_mm_per_s": -6.69, "Vzz_1e21_V_per_m2": 15.3, "asymmetry": 0.93, "Vzz_axis": "along c", "contact_hyperfine_field_T": null}}}, "ground_state": {"method": "r²SCAN+rVV10", "program": "dft", "energy_above_hull_meV_per_atom": 33, "magnetic_order": "antiferromagnetic"}, "notes_on_the_results": {"notes": ["At Sb the calculation gives a contact hyperfine field of size 4.4 T.", "By Löwdin's projections in the DFT code, Sb's valence shell holds 1.58 s and 3.51 p electrons, of which the p orbital along the axis of Vzz holds 1.05 electrons, and the two across it 1.23 each on average. These counts move charge from anions to cations, so they compare only between sites with like neighbours, and to about 0.03 electron. In our tests an imbalance of under 0.2 electron followed the gradient poorly. In a few test crystals an s electron was worth about −19 mm/s of shift, and a p electron +1.", "The isomer shift is against InSb, from the density at the nucleus by a straight line that is fitted to the measured shifts of 16 sites. How well it ranks similar crystals hasn't been tested.", "The remaining notes are on the crystal's structure and ground state.", "The ground state's bands, in r²SCAN+rVV10, touch or overlap only slightly, and that functional can close a real gap.", "Spin–orbit coupling takes the ground state's density of states at the Fermi level from 0.07 to 0.17 per eV per atom."]}, "run_times": {"this_property": ["r²SCAN+rVV10 single point with electric field gradients (10 atoms, 980 k-points, spin-polarised): 2.6 min on 16 vCPUs (Intel Xeon).", "r²SCAN+rVV10 single point with electric field gradients on a coarser k-mesh as a check (10 atoms, 480 k-points, spin-polarised): 2.2 min on 16 vCPUs (Intel Xeon).", "r²SCAN+rVV10 single point (10 atoms, 245 k-points, spin-polarised): 2.4 min on 16 vCPUs (Intel Xeon).", "Together these used 1.9 vCPU-hours."]}}